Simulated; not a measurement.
{"series": "On the (110) face of a rutile dioxide, a metal atom takes 2 SCH₃", "what_changes": "the compound", "about": "These values are gathered from the members' own records, and the series may have further members that aren't given here. A pair of members is compared in the methods that have both. The methods disagree on it if two put it in opposite orders, each by more than any stated margin, and it's otherwise too close to tell if one is within that margin. Signs are counted likewise. A percentage is null where the mean size is within the margin. Agreement between methods doesn't show that they're right.", "quantities": [{"quantity": "the energy to take up the last ligand from its acid, in eV", "methods_and_checks": ["A model of a step in thermal atomic layer etching. Materials and reagents are varied systematically, so this pair needn't be a known or workable etch. Each value is the energy of its equation's right side less the left, so a large positive one is a very unfavourable step. What isn't in square brackets is a gas. Each gas is the one written molecule, though some would condense or form dimers, as those of Al and Ga do strongly. Plane-wave PAW DFT, with no zero-point terms. Learned potentials proposed the structures, r²SCAN+rVV10 converged them, and any other method is a single point on those. RPBE has no dispersion term, so can put a state that dispersion binds, as it does a large adsorbed molecule, far too high. This sort missed our check against whether acetylacetone etches oxide powders continuously, a little or not at all, which tests only an order. Over 9 cases, the energy of an atom's whole removal from one flat face in r²SCAN+rVV10 put 7 of 20 like pairs (35%) in the measured order, where the mark was 75% and chance gives 50%. So these energies alone don't tell which oxides an acid etches. No other acid was tested. Split afterwards, 4 of 6 pairs of one valence were right, but only 3 of the other 14. The likely reason is that these energies lack the entropy of the gas that is used up, and so favour a metal that takes more ligands. With two or more ligands on the atom, one search alone can miss a far lower form. "], "members": [{"member": "SnO₂", "note": "[Sn with 1 SCH₃, 1 H] + CH₃SH → [Sn with 2 SCH₃, 2 H]. With 2 SCH₃, 1 proton lies under the surface, and no way there was calculated. So that state's energy isn't that of binding on top. By a learned potential, the surface with 2 SCH₃ on its Sn atom and 2 H on its O atoms is metastable by about 1.8 eV. Its own record lists a doubt.", "r²SCAN+rVV10": -0.65, "HSE06-D3(BJ)": -0.53, "rev-vdW-DF2": -0.75, "RPBE": 0.06}, {"member": "TiO₂", "note": "[Ti with 1 SCH₃, 1 H] + CH₃SH → [Ti with 2 SCH₃, 2 H]. By a learned potential, the surface with 2 SCH₃ on its Ti atom and 2 H on its O atoms is metastable by about 1.1 eV. Its own record lists a doubt.", "r²SCAN+rVV10": -0.48, "HSE06-D3(BJ)": -0.57, "rev-vdW-DF2": -0.37, "RPBE": 0.63, "ωB97M-V": -0.37}], "agreement": {"margin": 0.03, "all methods but RPBE": {"on_each_member's_sign": {"agree": 2, "disagree": 0}, "on_each_pair's_order": {"agree": 0, "disagree": 1}}, "all methods": {"on_each_member's_sign": {"agree": 0, "disagree": 2}, "on_each_pair's_order": {"agree": 0, "disagree": 1}}, "HSE06-D3(BJ) against r²SCAN+rVV10": {"on_each_member's_sign": {"agree": 2, "disagree": 0}, "on_each_pair's_order": {"agree": 0, "disagree": 1}, "mean_difference": 0.015, "mean_absolute_difference_as_percent_of_the_mean_size": 18.6, "mean_absolute_difference_in_changes_between_members_as_percent_of_their_mean_size": 123.5}, "rev-vdW-DF2 against r²SCAN+rVV10": {"on_each_member's_sign": {"agree": 2, "disagree": 0}, "on_each_pair's_order": {"agree": 1, "disagree": 0}, "mean_difference": 0.005, "mean_absolute_difference_as_percent_of_the_mean_size": 18.6, "mean_absolute_difference_in_changes_between_members_as_percent_of_their_mean_size": 123.5}, "RPBE against r²SCAN+rVV10": {"on_each_member's_sign": {"agree": 0, "disagree": 2}, "on_each_pair's_order": {"agree": 1, "disagree": 0}, "mean_difference": 0.91, "mean_absolute_difference_as_percent_of_the_mean_size": 161.1, "mean_absolute_difference_in_changes_between_members_as_percent_of_their_mean_size": 235.3}}}]}